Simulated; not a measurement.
{"formula": "Sr3MgO", "space_group": "Pm-3m", "property": "magnetic ground state among collinear orders", "method": {"name": "r²SCAN+rVV10", "program": "dft", "known_error": "On metals with no moment on V to Ni or in an f shell in our tests, it told rightly whether a magnet has a net moment or is an antiferromagnet in 4 of 7, gave moments to 7 of 18 that have no magnetic order, and made weak magnets' moments several times too large. Its competing phases and elements may have used one too. Put on one zero, their energies agreed within 0.13 meV per atom in nine of ten, but about one magnetic run in fifty ended in another state."}, "notes": ["The moments are spins alone, and a site's is that within a sphere whose radius is about 0.4 of its atom's shortest bond.", "The polarisation is averaged over about 0.1 eV."], "caution": "Some of these results are doubtful; see the notes after them.", "structure": {"cell": {"a": 5.282}, "sites": [["Sr", "3c", 0, 0.5, 0.5], ["Mg", "1a", 0, 0, 0], ["O", "1b", 0.5, 0.5, 0.5]], "relaxed_in": "r²SCAN+rVV10", "starting_structure": "a calculated one from the Alexandria database"}, "values": {"magnetic_order": "ferromagnetic", "kind_of_order_is_decided_in_this_method": false, "net_moment_μB_per_formula_unit": 0.34, "magnetisation_T": 0.027, "site_moments_μB": {"Mg": 0.08}, "spin_polarisation_at_fermi_level_percent": 14, "list_of_orders": [{"order": "parallel spins", "energy_meV_per_magnetic_atom": 0}, {"order": "no moments", "energy_meV_per_magnetic_atom": 5.7}]}, "ground_state": {"method": "r²SCAN+rVV10", "program": "dft", "energy_above_hull_meV_per_atom": 68}, "notes_on_the_results": {"notes": ["By their coarse meshes of k-points, the list's energies can be several meV off.", "The magnetic order is undecided, since the lowest states are too close to rank with confidence. One of them has no moments, and the values are for another. DFT often gives a metal weak moments that the real one lacks, so this one's may not be real.", "No state is clearly lower than this one, of those found from five collinear starts. The list's distances and energies, per Mg, are from rougher runs with fewer k-points, on the structure relaxed from parallel spins. With the full k-points, and relaxed only where that promised a gain, the best other state lies 1.9 meV per Mg higher. Most of the moment lies outside the spheres of the atoms that count as magnetic, so these energies aren't couplings between those atoms' spins. One rougher run, whose opposed spins are slight within the atomic spheres, ended 3.0 meV per Mg above parallel spins, and isn't counted among the other states."]}}